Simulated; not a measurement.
{"series": "Pt on Ge's site in different crystals, at a charge of 0, as a scatterer of heat", "what_changes": "the host, in order of its own conductivity", "about": "These values are gathered from the members' own records, and the series may have further members that aren't given here. A pair of members is compared in the methods that have both. The methods disagree on it if two put it in opposite orders, each by more than any stated margin, and it's otherwise too close to tell if one is within that margin. Signs are counted likewise. A percentage is null where the mean size is within the margin. Agreement between methods doesn't show that they're right.", "quantities": [{"quantity": "the thermal resistivity that 1e20 defects per cm³ add at 300 K, in m K/kW", "methods_and_checks": ["Each value is from VASP's force constants in that method, our T-matrix for one defect, and phono3py's Boltzmann equation, with our own sum over the three lowest branches. HSE06 and PBEsol take part of their force constants from r²SCAN, so the three aren't independent. Scattering by free carriers is left out, and for dopants that give them the measured added resistivity is typically four times r²SCAN's. For other impurities r²SCAN's is typically off by a factor of 1.6, either way. Both missed our pass mark of 1.5. Defects nearly always lower the conductivity, so the tally of signs says little here."], "members": [{"member": "Ge", "note": "It's rough in r²SCAN, for a reason that its own record gives.", "r²SCAN": 45.1}, {"member": "ordered SiGe", "note": "It's rough in r²SCAN, for a reason that its own record gives.", "r²SCAN": 41.5}]}, {"quantity": "the fall in the conductivity, as a mean over directions, at 300 K with 1e20 defects per cm³, in per cent", "methods_and_checks": ["Each value is from VASP's force constants in that method, our T-matrix for one defect, and phono3py's Boltzmann equation, with our own sum over the three lowest branches. HSE06 and PBEsol take part of their force constants from r²SCAN, so the three aren't independent. Scattering by free carriers is left out, and for dopants that give them the measured added resistivity is typically four times r²SCAN's. For other impurities r²SCAN's is typically off by a factor of 1.6, either way. Both missed our pass mark of 1.5. Defects nearly always lower the conductivity, so the tally of signs says little here."], "members": [{"member": "Ge", "note": "It's rough in r²SCAN, for a reason that its own record gives.", "r²SCAN": 72.3}, {"member": "ordered SiGe", "note": "It's rough in r²SCAN, for a reason that its own record gives.", "r²SCAN": 84.1}]}, {"quantity": "the guest's mean stiffness against being moved alone, as a change in per cent from that of the atom that it replaces", "methods_and_checks": ["Each value is from VASP's force constants in that method, our T-matrix for one defect, and phono3py's Boltzmann equation, with our own sum over the three lowest branches. HSE06 and PBEsol take part of their force constants from r²SCAN, so the three aren't independent. Scattering by free carriers is left out, and for dopants that give them the measured added resistivity is typically four times r²SCAN's. For other impurities r²SCAN's is typically off by a factor of 1.6, either way. Both missed our pass mark of 1.5."], "members": [{"member": "Ge", "note": "It's rough in r²SCAN, for a reason that its own record gives.", "r²SCAN": 17.0}, {"member": "ordered SiGe", "note": "It's rough in r²SCAN, for a reason that its own record gives.", "r²SCAN": 19.0}]}]}